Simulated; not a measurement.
{"formula": "HfTiO4", "space_group": "I4_1md", "property": "effective masses", "method": {"name": "r²SCAN without spin–orbit coupling or phonons, as the bare bands' conductivity masses, averaged over each edge's carriers at 300 K", "program": "The DFT code and BoltzTraP2 26.3.1"}, "notes": ["A carrier's mass is the harmonic mean over directions.", "The distance to the next band is the least at one k-point, among the states within 0.1 eV of the edge.", "Coordinates of k are in the reciprocal axes of the conventional cell.", "The remaining notes are on the crystal's structure and ground state.", "The gap in r²SCAN is typically 20 to 30% too narrow, by our tests."], "caution": "Some of these results are doubtful; see the notes after them.", "values": {"electron_mass_mₑ": 3.0, "electron_masses_by_direction_mₑ": {"in the ab plane": 2.7, "along c": 3.9}, "electron_density_of_states_mass_mₑ": 9.6, "effective_density_of_conduction_states_at_300_K_per_cm3": 7.5e+20, "conduction_bottom_at": "near k = (0.44, 0.44, 0)", "distance_to_the_next_conduction_band_eV": 0.0, "hole_mass_mₑ": 2.0, "hole_masses_by_direction_mₑ": {"in the ab plane": 1.8, "along c": 2.6}, "hole_density_of_states_mass_mₑ": 2.2, "effective_density_of_valence_states_at_300_K_per_cm3": 7.9e+19, "valence_top_at": "Γ", "distance_to_the_next_valence_band_eV": 0.42}, "structure": {"cell": {"a": 6.678, "c": 6.177}, "sites": [["Hf", "4a", 0, 0, 0], ["Ti", "4a", 0, 0, 0.4995], ["O", "8b", 0, 0.1923, 0.2641], ["O", "8b", 0, 0.1966, 0.7374]], "relaxed_in": "r²SCAN", "starting_structure": "a calculated one from the Alexandria database"}, "ground_state": {"method": "r²SCAN", "program": "dft", "energy_above_hull_meV_per_atom": 50, "magnetic_order": "none"}, "notes_on_the_results": {"notes": ["The remaining notes are on the crystal's structure and ground state.", "Another structure of this formula, one from the Materials Project in space group P1, lies 21 meV per atom below the crystal."], "on_the_method": {"known_error": "We have no test on bands as narrow as its electrons', whose masses depend strongly on the functional, and whose real carriers often hop as small polarons, while in our tests the holes' masses of nine semiconductors were 13% off HSE06's."}}, "run_times": {"this_property": ["r²SCAN single point with band energies, 3 runs (12 atoms, 4×4×4 k-mesh): from 7 s (bands at 1 k-point) to 14 s (bands at 55 k-points) on 4 vCPUs (AMD EPYC), summing to 33 s.", "r²SCAN single point with band energies, 4 runs (12 atoms, 4×4×4 k-mesh): from 12 s to 14 s (both of those: bands at 320 k-points) on 16 vCPUs (AMD EPYC), summing to 52 s.", "BoltzTraP2, band interpolation and Boltzmann transport (12 atoms, 7 bands, 569 irreducible k-points): 21 s on 4 vCPUs (Intel Xeon).", "Together these used 17 vCPU-minutes."]}}